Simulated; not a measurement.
{"formula": "ZnCoTi(PO4)3", "space_group": "R3c", "property": "electric field gradients and quadrupole couplings", "method": {"name": "r²SCAN+U (U = 2.3 eV on Co and 1.4 eV on Ti)", "program": "dft", "known_error": "In our tests on 74 crystals, none a known magnet or with a U, 83 quadrupole couplings lay typically 10% from the measured ones, but small ones can be far off, and in four salts with nearly degenerate d orbitals Fe's Mössbauer splittings were mostly 1.6 to 3 times too large."}, "notes": ["The gradients are for atoms at rest. Vzz is the tensor's principal value of largest size. A coupling is the size of eQVzz/h, for the isotope's tabulated quadrupole moment Q (Stone, IAEA, INDC(NDS)-0833, 2021). A site's number counts its element's sites in the structure's order.", "The gradients are those of the magnetic state, whose order, uneven filling of the orbitals or slight distortion can give a site a gradient or an asymmetry that the structure's symmetry forbids. Where it makes a site's atoms differ, the largest is given. An NQR line leaves out the hyperfine field of that order, which would split it.", "The remaining notes are on the crystal's structure and ground state.", "In our tests on oxides, the gap in r²SCAN with a U missed measured ones by 0.5 eV on average, and was about as often too wide as too narrow.", "r²SCAN+U can choose the wrong magnetic order, or give one to a crystal that really has none."], "caution": "The crystal's structure or ground state is in some doubt; see the notes after the results.", "structure": {"cell": {"a": 8.543, "c": 20.397}, "sites": [["Zn", "6a", 0, 0, -0.0002], ["Co", "6a", 0, 0, 0.1409], ["Ti", "6a", 0, 0, 0.3528], ["P", "18b", 0.0388, 0.3717, 0.412], ["O", "18b", 0.0035, 0.191, 0.8067], ["O", "18b", 0.0193, 0.1824, 0.4213], ["O", "18b", 0.1414, 0.4642, 0.3505], ["O", "18b", 0.1669, 0.4833, 0.7392]], "relaxed_in": "r²SCAN+U (U = 2.3 eV on Co and 1.4 eV on Ti)", "starting_structure": "a calculated one from the Alexandria database"}, "values": {"sites": {"Zn": {"Vzz_1e21_V_per_m2": -2.26, "asymmetry": 0.0, "isotope": "67Zn", "quadrupole_coupling_size_MHz": 6.66, "highest_NQR_line_MHz": 2.0}, "Co": {"Vzz_1e21_V_per_m2": -21.1, "asymmetry": 0.0, "Vzz_axis": "along c", "isotope": "59Co", "quadrupole_coupling_size_MHz": 214, "highest_NQR_line_MHz": 45.9}, "Ti": {"Vzz_1e21_V_per_m2": 0.34, "asymmetry": 0.0, "isotope": "49Ti", "quadrupole_coupling_size_MHz": 2.03, "highest_NQR_line_MHz": 0.435}, "P": {"Vzz_1e21_V_per_m2": 1.84, "asymmetry": 0.64}, "O1": {"Vzz_1e21_V_per_m2": 9.77, "asymmetry": 0.07, "isotope": "17O", "quadrupole_coupling_size_MHz": 6.05, "highest_NQR_line_MHz": 1.81}, "O2": {"Vzz_1e21_V_per_m2": 9.5, "asymmetry": 0.71, "isotope": "17O", "quadrupole_coupling_size_MHz": 5.88, "highest_NQR_line_MHz": 1.63}, "O3": {"Vzz_1e21_V_per_m2": 10.2, "asymmetry": 0.05, "isotope": "17O", "quadrupole_coupling_size_MHz": 6.31, "highest_NQR_line_MHz": 1.89}, "O4": {"Vzz_1e21_V_per_m2": 9.52, "asymmetry": 0.74, "isotope": "17O", "quadrupole_coupling_size_MHz": 5.9, "highest_NQR_line_MHz": 1.63}}}, "ground_state": {"method": "r²SCAN+U", "program": "dft", "energy_above_hull_meV_per_atom": 35, "magnetic_order": "antiferromagnetic", "kind_of_order_is_decided_in_this_method": false}, "notes_on_the_results": {"notes": ["By Löwdin's projections, Co's d orbitals hold 6.80 electrons, and dxy + dx²−y² − (dxz + dyz)/2 − dz² is −0.72, with z along the axis of Vzz. These counts move charge from anions to cations, so they compare only between sites with like neighbours, and to about 0.03 electron. A positive imbalance makes Vzz more positive, but uneven p orbitals, which aren't counted, often outweigh it.", "The remaining notes are on the crystal's structure and ground state.", "The electrons with a U may settle in several states, and this is the lowest that a search found in this cell."]}, "run_times": {"this_property": ["r²SCAN+U single point with electric field gradients (36 atoms, 98 k-points, spin-polarised): 75 s on 16 vCPUs (AMD EPYC).", "r²SCAN+U single point (36 atoms, 98 k-points, spin-polarised): 68 s on 16 vCPUs (AMD EPYC).", "Together these used 38 vCPU-minutes."]}}